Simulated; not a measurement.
{"formula": "YMgCu2", "space_group": "Fm-3m", "property": "Bader charges", "method": {"name": "r²SCAN, with Bader's analysis of the density", "program": "our DFT code", "known_error": "In our tests on over 100 crystals, our DFT code's and VASP's mean charges of an element differed by 0.01 e in the median, and by about 0.3 e at most, in perchlorates, where our DFT code's match a calculation with all the electrons."}, "notes": ["A Bader charge is not an oxidation state: in a salt it's usually smaller, and in an alloy it also counts how the atoms share the space.", "Our own script averages the atoms' charges, and gives any maximum of the density on a bond between two like atoms of a non-metal or metalloid to those atoms.", "Electrons between the atoms, as in an electride, count as an atom's unless the density has a maximum there."], "caution": "The crystal's structure or ground state is in some doubt; see the notes after the results.", "values": {"mean_charges_e": {"Y": 1.54, "Mg": 1.49, "Cu": -1.52}, "mean_basin_volumes_Å3": {"Y": 15.6, "Mg": 6.7, "Cu": 25.1}}, "structure": {"cell": {"a": 6.618}, "sites": [["Y", "4a", 0, 0, 0], ["Mg", "4b", 0.5, 0.5, 0.5], ["Cu", "8c", 0.25, 0.25, 0.25]], "relaxed_in": "r²SCAN", "starting_structure": "a calculated one from the Alexandria database"}, "ground_state": {"method": "r²SCAN", "program": "our DFT code", "energy_above_hull_meV_per_atom": 41, "magnetic_order": "none"}, "notes_on_the_results": {"notes": ["The remaining notes are on the crystal's structure and ground state.", "Another structure of this formula, one built by analogy with a form of CeMgCu₂, in space group P6_3/mmc, lies 21 meV per atom below the crystal."]}, "run_times": {"this_property": ["Our DFT code, r²SCAN single point with Bader charges (4 atoms, 14×14×14 k-mesh): 10 s on 4 vCPUs (AMD EPYC)."]}}